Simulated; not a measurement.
{"formula": "Y2MgS4", "space_group": "Pnma", "property": "Bader charges", "method": {"name": "r²SCAN, with Bader's analysis of the density", "program": "our DFT code", "known_error": "In our tests on over 100 crystals, our DFT code's and VASP's mean charges of an element differed by 0.01 e in the median, and by about 0.3 e at most, in perchlorates, where our DFT code's match a calculation with all the electrons."}, "notes": ["A Bader charge is not an oxidation state: in a salt it's usually smaller, and in an alloy it also counts how the atoms share the space.", "Our own script averages the atoms' charges, and gives any maximum of the density on a bond between two like atoms of a non-metal or metalloid to those atoms.", "The remaining notes are on the crystal's structure and ground state.", "The gap in r²SCAN is typically 20 to 30% too narrow, by our tests."], "caution": "The crystal's structure or ground state is in some doubt; see the notes after the results.", "structure": {"cell": {"a": 13.47, "b": 7.884, "c": 6.515}, "sites": [["Y", "4a", 0, 0, 0], ["Y", "4c", 0.2312, 0.25, 0.4924], ["Mg", "4c", 0.404, 0.25, 0.9204], ["S", "4c", 0.0692, 0.25, 0.7439], ["S", "4c", 0.4096, 0.25, 0.2864], ["S", "8d", 0.1701, 0.5099, 0.237]], "relaxed_in": "r²SCAN", "starting_structure": "a calculated one from the Materials Project"}, "values": {"mean_charges_e": {"Y": 2.08, "Mg": 1.68, "S": -1.46}, "mean_basin_volumes_Å3": {"Y": 14.7, "Mg": 6.3, "S": 34.3}}, "ground_state": {"method": "r²SCAN", "program": "our DFT code", "energy_above_hull_meV_per_atom": 23, "magnetic_order": "none"}, "notes_on_the_results": {"notes": ["The remaining notes are on the crystal's structure and ground state.", "Another structure of this formula, one from the Materials Project in space group Fd-3m, lies 12 meV per atom below the crystal."]}, "run_times": {"this_property": ["Our DFT code, r²SCAN single point with Bader charges (28 atoms, 72 k-points): 15 s on 16 vCPUs (AMD EPYC)."]}}